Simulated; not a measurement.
{"formula": "SrAu2SnSe4", "space_group": "I222", "property": "point defect", "of": {"defect": "Ba on Au's site"}, "method": {"name": "r²SCAN+rVV10 supercell at one k-point, searched from several starting structures in PBEsol, corrected for its size, and set against HSE06's band edges", "program": "VASP 6.6.1, with our DFT code for the band edges and the permittivity, and pydefect 0.10.1 for the correction"}, "notes": ["Charges from +1 to −1 were calculated, in a supercell of 48 atoms whose images lie 11.4 Å apart. There, at one mean-value k-point, away from Γ, VASP relaxed ten defect structures with PBEsol, and then, with r²SCAN+rVV10, the best at each charge that the defect held. A relaxation stops, often at its first step in the second functional, once it is predicted to gain under 4 meV more in the first or 8 meV in the second, and that gain is counted. One that runs out of steps may have up to 50 meV left. The size correction (after Kumagai and Oba) uses a static permittivity of 9 to 20 by axis.", "Only the nearest neighbours are listed, so longer bonds may be left out."], "caution": "Some of these results are doubtful; see the notes after them.", "values": {"stable_charges": null, "transition_levels": null, "formation_energy_with_fermi_level_at_valence_band_top_eV": null, "formation_energy_with_fermi_level_in_mid_gap_eV": null}, "structure": {"cell": {"a": 6.806, "b": 7.849, "c": 8.288}, "sites": [["Sr", "2a", 0, 0, 0], ["Au", "4h", 0.5, 0.3105, 0], ["Sn", "2d", 0, 0.5, 0], ["Se", "8k", 0.2136, 0.3077, 0.1776]], "relaxed_in": "r²SCAN+rVV10", "starting_structure": "a calculated one, made by putting other elements into a structure from the Materials Project or the Crystallography Open Database and relaxing it with the learned potential PET-OMat"}, "ground_state": {"method": "r²SCAN+rVV10", "program": "our DFT code", "energy_above_hull_meV_per_atom": 54, "magnetic_order": "none"}, "notes_on_the_results": {"notes": ["The band edges are HSE06's, by our DFT code, 1.3 eV apart. Aligned by the mean electrostatic potential, HSE06's valence-band top lies 0.20 eV below r²SCAN+rVV10's, and its conduction-band bottom 0.21 eV above r²SCAN+rVV10's, whose gap is 0.90 eV with the supercell's settings. These values leave out spin–orbit coupling, which narrows the ground state's gap by 0.03 eV. Unless it is said below, a deep level stays put while those edges move, so its depth changes by that edge's shift.", "The defect's levels aren't settled, since at a charge of 0 and −1 the whole cell rearranged. Started from the same rearrangement, the perfect supercell gains nothing that matters in PBEsol, so the rearrangement is the defect's own, and reaches too far for this cell.", "The study goes on without counting those runs of the defect, so none of the numbers below is settled. That leaves no calculated state at a charge of −1, though one there may be stable. It may lie far lower, so any formation energy below may be far too high, and any charge beyond those that were calculated is a guess. As the Fermi level rises through the gap, the defect's charge goes from +1 to 0. (+1/0) lies 1.09 eV above the valence-band top and 0.22 eV below the conduction-band bottom: its electron traps itself on and around one Sn (one with 4 Se neighbours). That comes from the closed shell's own orbital, counted from the band edge, which avoids the self-interaction that spreads such a carrier. This level moves with that edge, so HSE06's shift is no part of its depth. In our tests an electron that spreads this far over its neighbours came out up to 1 eV deeper than in HSE06, where that charge often wasn't stable.", "At a charge of +1, it has 8 Se at 3.16 to 3.77 Å and 1 Au at 3.23 Å, where Au had 4 Se at 2.44 to 3.18 Å and 1 Au at 2.97 Å (of which 1 Au is now 4.65 Å away), and lies 1.8 Å off the site, and 2 Sr atoms have moved 0.9 to 1.2 Å away from the defect's site. At a charge of 0 the defect has the trapped electron. 26% of its orbital is on one Sn, with 52% in all on four Se nearby. The Sn's 4 bonds to Se, of 2.52 to 2.58 Å, lengthen by between 0.11 and 0.21 Å. Farther out, one Sr at 5.94 Å moves most, by 0.63 Å inwards.", "Formation energy, not settled: 1.32 eV with the Fermi level in mid-gap (0.66 eV at the valence-band top and 1.75 eV at the conduction-band bottom), under the conditions of growth that favour the defect most, with chemical potentials, counted from the elements at 0 K, of −4.93 eV for Ba and 0.00 eV for Au, in equilibrium with elemental Au, solid AuSe from the Materials Project, solid SnSe₂ from the Materials Project and solid BaAu₂SnSe₄ (structure by analogy). These energies put the crystal 54 meV per atom above its competing phases of other formulas, so it is taken as level with them, which narrows the chemical potentials' range or fixes them.", "At a charge of 0 the defect can capture a hole from the valence-band top, which frees 1.09 eV. Its luminescence isn't settled, since its levels aren't, so these numbers are only for information. The atoms then move, by 10.5 amu^½ Å in mass-weighted distance, and give 0.56 eV to phonons, so the emission peaks at 0.53 eV. Of that relaxation, 0.11 eV is the correction for the cell's size, mostly for the ions' polarisation beyond it. The motion and its forces are only those within the cell. By the forces that set off that motion, the phonons' mean energy is 17 meV, and so the Huang–Rhys factor is 33. That makes the band 0.23 eV wide at half its height in the cold, and 0.41 eV at 300 K. The two states' parabolas cross 0.13 eV up, which is the classical barrier to capture without light. Any error in HSE06's gap passes into these energies.", "At a charge of 0 and −1 at least one starting structure didn't settle, or rearranged the whole cell, and is left out.", "These further numbers aren't settled. States at a charge of 0 and −1 aren't counted, since the whole cell rearranged. If they are counted, then by r²SCAN+rVV10's own states, at +1, 0 and −1, without the trapped one, (+1/−1) lies 0.49 eV below the conduction-band bottom, and the uncounted state at a charge of 0 misses being stable by 0.16 eV.", "The remaining notes are on the crystal's structure and ground state.", "At its size, the gap in r²SCAN+rVV10 is typically 20 to 40% too narrow, by our tests, and can be under half the real one."], "on_the_method": {"known_error": "Twenty donors' levels were 0.15 eV from measured ones on average, but the seven deeper than 0.1 eV were 0.4 off and the worst 1.4; formation energies were 0.5 eV off for Schottky and Frenkel pairs, nearly all in halides, and a like calculation of neutral oxygen vacancies was 0.8 eV off."}}, "run_times": {"this_property": ["Our DFT code, r²SCAN single point, 2 runs (8 atoms): 11 s (45 k-points) and 18 s (192 k-points) on 4 vCPUs (AMD EPYC).", "Our DFT code, r²SCAN single point with band energies, 2 runs (8 atoms, 108 k-points): 18 s (bands at 8 k-points) and 38 s (bands at 95 k-points) on 4 vCPUs (AMD EPYC).", "Our DFT code, HSE06 single point with band energies (8 atoms, 4×4×4 k-mesh, bands at 1 k-point): 74 s on 16 vCPUs (Intel Xeon).", "Our DFT code, r²SCAN single point with band energies (8 atoms, 108 k-points, bands at 4 k-points): 7 s on 4 vCPUs (AMD EPYC).", "Our DFT code, r²SCAN DFPT Γ-point phonons, permittivity and Born charges with their ground state (8 atoms, 108 k-points, further k-points of its own for the field's response): 93 s on 16 vCPUs (Intel Xeon).", "Our DFT code, r²SCAN DFPT Γ-point phonons with their ground state (8 atoms, 384 k-points): 3.1 min on 16 vCPUs (Intel Xeon).", "pydefect, finite-size charge corrections, 15 runs: 1 to 3 s each on 4 vCPUs (AMD EPYC), summing to 30 s.", "Its runs, timed or not, include those on the perfect crystal, and any on an element, but not those behind its hull of competing phases."]}}